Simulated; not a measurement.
{"formula": "Sc2Ru5ZnSi2", "space_group": "P4/mbm", "property": "Mössbauer parameters", "of": {"nucleus": "99Ru"}, "method": {"name": "r²SCAN", "program": "dft", "known_error": "In our tests its isomer shifts missed 11 measured ones by 0.06 mm/s on average, of a range of 1.9."}, "notes": ["The parameters are for atoms at rest. Velocities are for the γ ray of 89.4 keV. The coupling is eQVzz, for the excited level's tabulated quadrupole moment Q of +231 mb (Stone, IAEA, INDC(NDS)-0833, 2021). A site's number counts its element's sites in the structure's order.", "The hyperfine field rests on the calculated magnetic order, leaves out its orbital and dipolar parts, which can be as large, and isn't given as a value. In our tests on two oxides, with parallel spins, it was 0.9 and 2.9 times the measured one.", "The isomer shift is against Ru metal, from the density at the nucleus by a straight line that is fitted to the measured shifts of 11 sites. Four of those are complex ions, which we calculated in salts of our own choice. We haven't compared this nucleus's calculated couplings with measured ones.", "The gradients are those of the magnetic state, whose order, uneven filling of the orbitals or slight distortion can give a site a gradient or an asymmetry that the structure's symmetry forbids."], "caution": "The crystal's structure or ground state is in some doubt; see the notes after the results.", "values": {"sites": {"Ru1": {"isomer_shift_mm_per_s": -0.26, "quadrupole_coupling_mm_per_s": 0.56, "Vzz_1e21_V_per_m2": 7.17, "asymmetry": 0.43, "Vzz_axis": "along c", "contact_hyperfine_field_T": null}, "Ru2": {"isomer_shift_mm_per_s": -0.38, "quadrupole_coupling_mm_per_s": 0.19, "Vzz_1e21_V_per_m2": 2.43, "asymmetry": 0.03, "Vzz_axis": "at right angles to c", "contact_hyperfine_field_T": null}}, "mean_isomer_shift_mm_per_s": -0.36}, "structure": {"cell": {"a": 9.578, "c": 3.219}, "sites": [["Sc", "4g", 0.1702, 0.6702, 0], ["Ru", "2c", 0, 0.5, 0.5], ["Ru", "8j", 0.0681, 0.2029, 0.5], ["Zn", "2a", 0, 0, 0], ["Si", "4g", 0.3689, 0.8689, 0]], "relaxed_in": "r²SCAN", "starting_structure": "a calculated one from the Alexandria database"}, "ground_state": {"method": "r²SCAN", "program": "dft", "energy_above_hull_meV_per_atom": 28, "magnetic_order": "ferromagnetic", "kind_of_order_is_decided_in_this_method": false}, "notes_on_the_results": {"notes": ["At Ru1 the calculation gives a contact hyperfine field of −1.0 T, counted as positive along the crystal's net spin moment.", "At Ru2 the calculation gives a contact hyperfine field of −5.3 T, counted as positive along the crystal's net spin moment.", "By Löwdin's projections, Ru1's d orbitals hold 7.58 electrons, and dxy + dx²−y² − (dxz + dyz)/2 − dz² is +0.14, with z along the axis of Vzz; Ru2's d orbitals hold 7.59 electrons, and dxy + dx²−y² − (dxz + dyz)/2 − dz² is +0.04, with z along the axis of Vzz. These counts move charge from anions to cations, so they compare only between sites with like neighbours, and to about 0.03 electron. A positive imbalance makes Vzz more positive, but uneven p orbitals, which aren't counted, often outweigh it.", "The remaining notes are on the crystal's structure and ground state.", "The magnetic order is undecided, since the lowest states are too close to rank with confidence. DFT often gives a metal weak moments that the real one lacks, so this one's may not be real.", "The ground state leaves out spin–orbit coupling, which is strong on Ru, and can change or remove the moments, and with them the order and any gap."]}, "run_times": {"this_property": ["r²SCAN single point with electric field gradients, 2 runs (20 atoms, spin-polarised): 47 s (288 k-points) and 68 s (640 k-points) on 16 vCPUs.", "r²SCAN single point (20 atoms, 288 k-points, spin-polarised): 56 s on 16 vCPUs (Intel Xeon).", "Together these used 46 vCPU-minutes."]}}